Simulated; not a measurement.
{"formula": "WOBr4", "space_group": "I4", "property": "point defect", "of": {"defect": "Tb on W's site"}, "method": {"name": "HSE06 supercell at one k-point, with the atoms held where r²SCAN+rVV10 left them after a search in PBEsol, and corrected for its size, with the 4f electrons of Tb held in the core, as many as Tb³⁺ has", "program": "VASP 6.6.1, with our DFT code for the band gap and the permittivities, and pydefect 0.10.1 for the correction", "known_error": "This sort of defect wasn't checked systematically, but donors' levels deeper than 0.1 eV were 0.3 eV from measured ones on average, and anion vacancies' 0.5 eV; any level at which the 4f shell of Tb gains or loses an electron is missing, and so is any charge that needs one."}, "notes": ["Charges from −1 to −3 were calculated, in a supercell of 48 atoms whose images lie 11.9 Å apart. There, at one mean-value k-point, away from Γ, VASP relaxed seven defect structures with PBEsol, and then, with r²SCAN+rVV10, the best at each charge that the defect held. A relaxation stops, often at its first step in the second functional, once it is predicted to gain under 4 meV more in the first or 8 meV in the second, and that gain is counted. One that runs out of steps may have up to 50 meV left. The size correction (after Kumagai and Oba) uses a static permittivity of 8.2 to 9.4 by axis.", "This Tb has no valence electron left to give once the defect's charge is −3, so at −1 the further holes are on the host's atoms. Only the nearest neighbours are listed, so longer bonds may be left out.", "The remaining notes are on the crystal's structure and ground state.", "The gap of a halide in r²SCAN+rVV10 is typically 25 to 35% too narrow, by our tests.", "With spin–orbit coupling a gap in r²SCAN+rVV10 is usually too narrow, so it needn't be nearer the real one than the gap without."], "caution": "Some of these results are doubtful; see the notes after them.", "structure": {"cell": {"a": 9.03, "c": 3.85}, "sites": [["W", "2a", 0, 0, 0], ["O", "2a", 0, 0, 0.4557], ["Br", "8c", 0.0715, 0.7388, 0.9377]], "relaxed_in": "r²SCAN+rVV10", "starting_structure": "a calculated one from the Materials Project"}, "values": {"host_band_gap_eV": 1.8, "stable_charges": [0, -1, -2], "further_charges_may_be_stable": true, "transition_levels": [{"charges": "0/-1", "above_valence_band_eV": 0.22, "below_conduction_band_eV": 1.58, "kind": "shallow acceptor"}, {"charges": "-1/-2", "above_valence_band_eV": 1.7, "below_conduction_band_eV": 0.1}]}, "ground_state": {"method": "r²SCAN+rVV10", "program": "our DFT code", "energy_above_hull_meV_per_atom": 0, "magnetic_order": "none"}, "notes_on_the_results": {"notes": ["VASP then ran HSE06 on three of the defect's structures and on the perfect cell, with the atoms held. Those are the states that were stable in r²SCAN or might become so, and the hybrid hasn't tested any other charge. The valence-band top is the perfect cell's highest level, moved by r²SCAN's step from its k-point to the true top, and the gap of 1.8 eV is HSE06's by our DFT code. These values leave out spin–orbit coupling, which narrows the ground state's gap by 0.21 eV.", "As the Fermi level rises through the gap, the defect's charge goes from 0 to −1, then −2. (0/−1) is shallow: no supercell had that charge, and a hydrogen-like model with a calculated band mass of 1.3 free-electron masses binds it by roughly 0.22 eV. (−1/−2) lies 1.70 eV above the valence-band top and 0.10 eV below the conduction-band bottom. No positive state was found to be stable in the gap.", "Counting from the valence-band top, the study from r²SCAN+rVV10's energies, in the same gap, has (0/−1) shallow, about 0.22 eV from the valence-band top by a hydrogen-like model; (−1/−2) at 1.43 eV; (−2/−3) at 1.75 eV.", "At a charge of −2, with one unpaired electron and 90% of the atoms' spin on two Br, it has 2 O at 2.16 to 2.21 Å and 4 Br at 2.66 to 2.88 Å, where W had 2 O at 1.75 to 2.10 Å and 4 Br at 2.46 Å, and lies 0.5 Å off the site. At a charge of −1, it has 2 O at 2.18 to 2.22 Å and 4 Br at 2.62 to 3.04 Å, where W had 2 O at 1.75 to 2.10 Å and 4 Br at 2.46 Å, and lies 0.7 Å off the site, and 2 Br atoms have moved 0.7 to 0.9 Å off their sites, and two Br have formed a bond of 2.34 Å.", "At a charge of −2, HSE06 leaves a force of 1.0 eV/Å, net of any in the perfect cell, on an atom, so that state might gain up to some tenths of an eV by relaxing.", "The 4f electrons of Tb are held in the core, so any band edge, level or trapping that they would bring is left out. No run was made at a charge of 0, so a deeper state there isn't ruled out. No run was made at a positive charge, since the search stops where PBEsol shows no level of the defect's own for more holes, so such a state isn't ruled out. That near the conduction-band bottom, and at so high a charge, (−1/−2) may not lie in the gap at all, given the error of the correction for the cell's size.", "A shallow level's depth isn't the hybrid's own, since the model takes its mass and permittivity from the study in r²SCAN. In the study in r²SCAN, one hole traps itself in the perfect crystal by 0.31 eV, which is more than a shallow level here binds it. So it may trap itself beside the defect too, and that level be deeper."]}, "run_times": {"this_property": ["Our DFT code, r²SCAN single point, 2 runs (6 atoms): 5 s (81 k-points) and 14 s (320 k-points) on 4 vCPUs (AMD EPYC).", "Our DFT code, r²SCAN single point with band energies, 2 runs (6 atoms, 81 k-points): 7 s (bands at 18 k-points) and 14 s (bands at 79 k-points) on 4 vCPUs (AMD EPYC).", "Our DFT code, HSE06 single point with band energies (6 atoms, 162 k-points, bands at 1 k-point): 37 s on 16 vCPUs (AMD EPYC).", "Our DFT code, r²SCAN single point with band energies (6 atoms, 192 k-points, bands at 4 k-points): 12 s on 4 vCPUs (Intel Xeon).", "Our DFT code, r²SCAN DFPT Γ-point phonons, permittivity and Born charges with their ground state (6 atoms, 160 k-points, further k-points of its own for the field's response): 20 s on 16 vCPUs (Intel Xeon).", "pydefect, finite-size charge corrections, 13 runs: 2 to 3 s each on 4 vCPUs, summing to 27 s.", "Its runs, timed or not, include those on the perfect crystal, and the semilocal search for the defect's structures."]}}